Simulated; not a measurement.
{"series": "Capture at the (-1/-2) level of N_O in α-Al₂O₃, alone and with a neighbouring defect", "what_changes": "the neighbour", "about": "These values are gathered from the members' own records, and the series may have further members that aren't given here. A pair of members is compared in the methods that have both. The methods disagree on it if two put it in opposite orders, each by more than any stated margin, and it's otherwise too close to tell if one is within that margin. Signs are counted likewise. A percentage is null where the mean size is within the margin. Agreement between methods doesn't show that they're right.", "quantities": [{"quantity": "the level above the valence band, in eV", "methods_and_checks": ["DFT, in supercells of 120 to 224 sites, with the screened hybrid HSE06, r²SCAN with 1/ε∞ of exact exchange (DD-r²SCAN), the middle-range hybrid HISS and plain r²SCAN. Each has its own band edges and its own curves, along the line between the two charges' minima. A small v is a vacancy. HSE06's levels passed their lab check, missing 55 measured ones, mostly in Si, Ge and GaN, by 0.13 eV on average (10% of the gap), while HISS's and r²SCAN's failed it. HSE06's differences within a host missed by 0.14 eV, nearly their own mean size, its only three in oxides were about 0.4 eV too shallow, and no gate oxide or silicon nitride was checked."], "members": [{"member": "N_O–H_i", "note": "-1 is never the stable charge. Its own record has further notes."}, {"member": "C_O–N_O", "note": "Its own record has further notes.", "HSE06": 5.02, "DD-r²SCAN": 5.91, "HISS": 5.58, "r²SCAN": 4.1}, {"member": "Mg_Al–N_O", "note": "Its own record has further notes.", "HSE06": 3.95, "DD-r²SCAN": 5.16, "HISS": 4.66, "r²SCAN": 3.22}, {"member": "Ca_Al–N_O", "note": "Its own record has further notes.", "HSE06": 4.14, "DD-r²SCAN": 5.36, "HISS": 4.86, "r²SCAN": 3.41}, {"member": "Hf_Al–N_O", "note": "Its own record has further notes.", "HSE06": 7.71, "DD-r²SCAN": 9.0, "HISS": 8.57, "r²SCAN": 6.98}]}, {"quantity": "the mean of the two charges' relaxation energies, in eV"}, {"quantity": "the classical barrier to capturing an electron, in eV, where the level is in the gap and the curves give one under 2.5", "methods_and_checks": ["DFT, in supercells of 120 to 224 sites, with the screened hybrid HSE06, r²SCAN with 1/ε∞ of exact exchange (DD-r²SCAN), the middle-range hybrid HISS and plain r²SCAN. Each has its own band edges and its own curves, along the line between the two charges' minima. A small v is a vacancy. These missed their lab check: half of 16 in HSE06 were 0.12 to 2.3 eV where the measured activation energy is under 0.09, so a high one doesn't show that the real capture is slow."], "members": [{"member": "N_O–H_i", "note": "-1 is never the stable charge. Its own record has further notes."}, {"member": "C_O–N_O", "note": "Its own record has further notes. HSE06's rests on an extended curve.", "HSE06": 0.05, "DD-r²SCAN": 0.0, "HISS": 0.03}, {"member": "Mg_Al–N_O", "note": "Its own record has further notes."}, {"member": "Ca_Al–N_O", "note": "Its own record has further notes."}, {"member": "Hf_Al–N_O", "note": "Its own record has further notes."}]}, {"quantity": "the classical barrier to capturing a hole, in eV, where the level is in the gap and the curves give one under 2.5", "methods_and_checks": ["DFT, in supercells of 120 to 224 sites, with the screened hybrid HSE06, r²SCAN with 1/ε∞ of exact exchange (DD-r²SCAN), the middle-range hybrid HISS and plain r²SCAN. Each has its own band edges and its own curves, along the line between the two charges' minima. A small v is a vacancy. These missed their lab check: half of 16 in HSE06 were 0.12 to 2.3 eV where the measured activation energy is under 0.09, so a high one doesn't show that the real capture is slow."], "members": [{"member": "N_O–H_i", "note": "-1 is never the stable charge. Its own record has further notes. HSE06's, DD-r²SCAN's and HISS's rest on an extended curve."}, {"member": "C_O–N_O", "note": "Its own record has further notes. HSE06's is over 2.5."}, {"member": "Mg_Al–N_O", "note": "Its own record has further notes. HSE06's, DD-r²SCAN's and r²SCAN's rest on an extended curve."}, {"member": "Ca_Al–N_O", "note": "Its own record has further notes. HISS's rests on an extended curve."}, {"member": "Hf_Al–N_O", "note": "Its own record has further notes. HSE06's is over 2.5."}]}]}